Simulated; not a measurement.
{"formula": "KVMoF6", "space_group": "P312", "property": "orbital make-up of the electronic states", "method": {"name": "r²SCAN+U (U = 1 eV on V and 2.7 eV on Mo), with Löwdin's projections of the states", "program": "our DFT code", "known_error": "In our tests on eleven compounds of Cr to Ni, VASP's U, which acts on other orbitals than our DFT code's, gave the d states 1 to 9 points more of the valence edge, in one made the lowest empty state another band's, and moved the d states' centre up by up to 0.4 eV and the anion's p down by up to 0.6 in the five where those were compared, while another choice of orbitals often changes a share by 10 to 60% of itself."}, "notes": ["Our DFT code projects the states on free atoms' orbitals, made orthogonal by Löwdin's method, and our own script averages over energy, so counts and shares are approximate.", "A shell's centre is the mean energy of the middle 80% of its filled states, over all its element's atoms, and its marks are the means around their 10% and 90% points. Its count includes its share of the bonds, so a formally empty shell has one too.", "What a shell has below the lowest energy that is counted, as in the 2s bands of N, O and F, is left out, so its count can be short.", "Energies are from the valence-band top, and states are counted down to −12 eV, or −17 for K 3p. A shell may have gaps between its marks, so its centre is a mean and needn't be a level. Weight in a distant band can pull a mark far out, and the centre too.", "The U lowers the filled states of the shell that it acts on and raises the empty ones, so these figures depend on its size.", "The shares of the highest filled and the lowest empty state are means over any states that are degenerate with them. Those within 0.3 eV can differ, since a flatter band nearby can outweigh that state.", "The remaining notes are on the crystal's structure and ground state.", "The gap in r²SCAN+U may be too narrow, but a U on Mo or W can also open a gap in a crystal that is really a metal.", "r²SCAN+U can choose the wrong magnetic order, or give one to a crystal that really has none."], "caution": "Some of these results are doubtful; see the notes after them.", "values": {"filled_shells": {"K 3p": {"electrons_per_atom": 6.0, "centre_eV": -13.43, "lower_mark_eV": -13.5, "upper_mark_eV": -13.4}, "V 3d": {"electrons_per_atom": 3.4, "centre_eV": -0.71, "lower_mark_eV": -6.4, "upper_mark_eV": 0.0}, "Mo 4d": {"electrons_per_atom": 3.8, "centre_eV": -4.29, "lower_mark_eV": -7.5, "upper_mark_eV": -2.0}, "F 2p": {"electrons_per_atom": 5.6, "centre_eV": -6.16, "lower_mark_eV": -7.3, "upper_mark_eV": -5.2}}, "shares_within_0.3_eV_of_the_valence_band_top_percent": {"V 3d": 91, "F 2p": 8, "the rest": 1}, "shares_within_0.3_eV_of_the_conduction_band_bottom_percent": {"Mo 4d": 49, "F 2p": 4, "V 3d": 1, "the rest": 47}, "shares_of_the_highest_filled_state_percent": {"V 3d": 92, "F 2p": 7, "the rest": 1}, "shares_of_the_lowest_empty_state_percent": {"Mo 4d": 17, "F 2p": 1, "the rest": 82}}, "structure": {"cell": {"a": 5.499, "c": 5.717}, "sites": [["K", "1a", 0, 0, 0], ["V", "1d", "1/3", "2/3", 0.5], ["Mo", "1f", "2/3", "1/3", 0.5], ["F", "6l", 0.3608, 0.0027, 0.3064]], "relaxed_in": "r²SCAN+U (U = 1 eV on V and 2.7 eV on Mo)", "starting_structure": "a calculated one from the Alexandria database"}, "ground_state": {"method": "r²SCAN+U", "program": "our DFT code", "energy_above_hull_meV_per_atom": 45, "magnetic_order": "ferrimagnetic"}, "notes_on_the_results": {"notes": ["The highest energy at which K 3p holds most of the states is −13.35 eV, and the next band begins 5.55 eV above that.", "The rest of the states lies in shells that aren't named, such as most elements' outer s, or in no orbital, as between the atoms. At the conduction-band bottom it is so large that the named shells are a poor description. Most metals' empty p shells aren't projected on, so their neighbours' counts and shares take in part of that weight.", "The remaining notes are on the crystal's structure and ground state.", "The lowest calculated mixture of competing phases rests on the fitted energy of Mo, with which that metal's compounds are usually off by 0.1 eV for each of its atoms, and seldom by over 0.3. Alloys and other metal-rich compounds of Mo are left out in r²SCAN+U, and one of them might lower the mixture."]}, "run_times": {"this_property": ["Our DFT code, r²SCAN+U single point with density of states (9 atoms, 180 k-points, 1,440-point k-mesh for the density of states, spin-polarised): 44 s on 16 vCPUs (Intel Xeon)."]}}